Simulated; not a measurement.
{"material": "amorphous Al₈₀Mg₁₅Si₅ oxide", "family": "amorphous high-κ oxides", "design": {"base": "Al", "second": "Si", "second_percent": 5, "third": "Mg", "third_percent": 15, "fourth": null, "fourth_percent": 0, "nitrogen": 0}, "nominal_atomic_percent": {"Al": 32.65, "Mg": 6.12, "O": 59.18, "Si": 2.04}, "method": "One cell of this glass, which learned potentials quenched from the melt and DFT then relaxed. One cell's values scatter about the glass's. Springs kept the hot anions from pairing. So fast a quench leaves more disorder than a real glass has, and the composition may really crystallise or unmix. VASP then calculated the cells in r²SCAN+rVV10 at one k-point, without spin. A cell counts as relaxed if no force is over 0.15 eV/Å. A learned potential proposes how the ions follow a strain or a field, and directions in which it slides are pinned. That can leave one cell's modulus a fifth too high. The moduli are Voigt's averages, an upper bound. Neighbours are counted within 1.32 times the cation's usual distance to its three nearest anions, and their means are over the cations. The mean bond length averages each kind of bond's median. The formation energy is from the elements' crystals and molecules, whose runs had their own cutoff and k-meshes, with no correction. The electrons' responses are plain r²SCAN's. The spectrum is of independent electrons on a finer mesh, with the empty bands raised by HSE06's shift. Tauc's line is fitted where α is 30,000 to 200,000 per cm, and no gap is given where it ends well below the cells' lowest transitions. The index is at 633 nm, from ε∞ in a finite field, with that spectrum's dispersion.", "check_against_measurements": {"summary": "Against measurements on dense films and bulk glasses of oxides and oxynitrides, this method's mean error, and its root-mean-square error in a change, were: density 1% low and 5% (45 cases); Young's modulus 18% low and 21% (29 cases); index 1% high and 3% (34 cases); dielectric constant κ 3% low and 37% (76 cases); Tauc gap 13% low and 23% (31 cases, and 1 with no value). Over amorphous materials of all sorts, they were 1% high and 2% for 50 bond lengths, and 1% high and 13% for 53 coordination numbers. No formation energy or thermal conductivity was compared.", "properties": {"density": {"bar": "met", "least_change_taken_as_resolved": "12%"}, "Young's modulus": {"bar": "missed, with an error in a change of 21% (23% among films), against a bar of 11% and 64% for predicting no change", "least_change_taken_as_resolved": "26%"}, "refractive index": {"bar": "missed, with an error in a change of 4.1% among films, against a bar of 3.5% and 19% for predicting no change", "least_change_taken_as_resolved": "7%"}, "dielectric constant κ": {"bar": "missed, with an error in a change of 37% (45% among films), against a bar of 15% and 90% for predicting no change", "least_change_taken_as_resolved": "57%"}, "Tauc gap": {"bar": "missed, with an error in a change of 23%, against a bar of 9% and 39% for predicting no change", "least_change_taken_as_resolved": "26%"}, "mean bond length": {"bar": "missed, with an error in a change of 2.7% among films, against a bar of 2% and 22% for predicting no change", "least_change_taken_as_resolved": "4%"}, "mean coordination number": {"bar": "missed, with an error in a change of 13% (15% among films), against a bar of 10% and 69% for predicting no change", "least_change_taken_as_resolved": "17%"}}}, "atoms_in_the_cell": {"Al": 32, "Mg": 6, "O": 58, "Si": 2}, "density_g_per_cm3": 3.065, "mean_coordination": 4.5, "mean_bond_length_angstrom": 1.841, "formation_energy_ev_per_atom": -3.168, "static_dielectric_constant": 8.661, "refractive_index": 1.659, "tauc_gap_ev": 5.212, "electronic_dielectric_constant": 2.711, "hse06_gap_between_levels_at_gamma_ev": 5.598, "failures": ["It gave no elastic constants. They came out unstable, which this method's noise can cause."], "structure_from_the_learned_potential": {"cubic_cell_side_angstrom": 10.273, "positions_angstrom": {"Al": [[2.308, 3.862, 9.006], [2.941, 1.59, 0.287], [0.671, 1.032, 8.335], [3.272, 6.622, 5.338], [8.301, 8.144, 5.235], [9.83, 3.477, 7.496], [6.489, 7.667, 0.275], [4.694, 5.069, 10.101], [3.143, 3.246, 4.786], [8.508, 5.006, 4.936], [8.434, 2.553, 2.882], [10.082, 6.988, 2.857], [9.197, 9.314, 0.243], [6.784, 0.521, 1.23], [4.859, 1.587, 6.702], [8.372, 1.54, 6.108], [5.04, 5.06, 2.99], [6.414, 9.464, 7.005], [6.416, 6.247, 6.633], [5.437, 2.453, 9.846], [8.41, 7.307, 8.18], [1.223, 5.151, 6.216], [6.27, 3.398, 4.669], [2.143, 8.743, 3.79], [3.197, 9.687, 8.167], [6.667, 0.447, 4.146], [1.967, 8.953, 0.737], [4.456, 9.935, 1.718], [4.021, 6.786, 8.247], [6.725, 3.951, 7.905], [10.106, 3.708, 0.486], [7.964, 5.326, 2.12]], "Mg": [[5.132, 8.277, 4.204], [0.899, 8.154, 7.322], [9.635, 10.012, 3.136], [8.271, 1.455, 8.846], [2.986, 6.643, 2.086], [1.534, 1.008, 5.585]], "O": [[2.871, 8.028, 8.198], [7.591, 5.632, 7.935], [1.664, 6.802, 6.211], [6.916, 6.543, 1.521], [5.183, 6.812, 9.626], [8.624, 3.762, 1.525], [6.696, 7.854, 7.534], [3.725, 3.189, 10.08], [9.633, 2.952, 9.238], [8.079, 2.932, 7.327], [0.334, 9.025, 1.269], [0.98, 4.869, 9.915], [10.232, 7.1, 8.857], [1.825, 2.056, 9.205], [6.052, 1.692, 5.353], [9.221, 5.537, 3.429], [4.205, 5.253, 1.49], [9.83, 6.35, 1.162], [5.313, 9.976, 3.247], [9.214, 8.117, 6.744], [6.138, 4.137, 9.685], [8.032, 8.162, 9.745], [8.167, 3.187, 4.611], [1.498, 7.152, 3.272], [8.279, 9.992, 1.549], [4.619, 3.565, 3.918], [3.461, 5.215, 8.764], [9.759, 0.146, 9.255], [2.149, 1.087, 1.781], [10.167, 1.747, 6.787], [7.535, 6.501, 5.267], [9.927, 1.66, 2.706], [4.668, 1.231, 0.887], [3.117, 8.828, 2.13], [9.776, 4.742, 6.127], [8.411, 0.531, 4.643], [2.888, 10.045, 9.921], [6.216, 4.427, 6.169], [1.751, 2.463, 4.067], [6.942, 1.619, 2.721], [1.086, 10.002, 4.197], [4.753, 10.173, 7.373], [1.687, 10.187, 7.37], [3.358, 8.425, 4.98], [6.648, 9.082, 5.226], [4.632, 6.573, 6.586], [3.32, 2.023, 6.039], [6.718, 4.622, 3.284], [1.128, 3.419, 1.626], [1.327, 3.986, 7.519], [5.46, 2.515, 8.022], [2.619, 4.852, 5.172], [5.793, 9.225, 0.794], [6.93, 1.551, 10.13], [7.582, 0.423, 7.289], [1.993, 7.181, 0.386], [4.37, 6.474, 3.788], [9.147, 8.194, 3.717]], "Si": [[0.614, 6.436, 10.182], [1.202, 2.137, 2.579]]}}, "structure_relaxed_by_dft": {"cubic_cell_side_angstrom": 10.26, "positions_angstrom": {"Al": [[2.297, 3.857, 8.989], [2.955, 1.599, 0.294], [0.658, 1.049, 8.335], [3.268, 6.616, 5.337], [8.291, 8.156, 5.227], [9.814, 3.474, 7.472], [6.47, 7.651, 0.276], [4.675, 5.046, 10.09], [3.141, 3.248, 4.775], [8.455, 4.997, 4.935], [8.423, 2.556, 2.875], [10.074, 6.96, 2.878], [9.171, 9.305, 0.253], [6.747, 0.526, 1.244], [4.856, 1.588, 6.692], [8.363, 1.545, 6.077], [5.066, 5.062, 2.981], [6.4, 9.456, 6.999], [6.405, 6.248, 6.622], [5.449, 2.454, 9.832], [8.396, 7.31, 8.171], [1.21, 5.151, 6.195], [6.265, 3.377, 4.653], [2.14, 8.732, 3.791], [3.192, 9.684, 8.161], [6.659, 0.445, 4.135], [1.962, 8.932, 0.728], [4.432, 9.913, 1.699], [4.006, 6.783, 8.252], [6.727, 3.953, 7.893], [10.094, 3.672, 0.475], [7.985, 5.333, 2.103]], "Mg": [[5.133, 8.268, 4.189], [0.893, 8.153, 7.318], [9.619, 9.994, 3.121], [8.253, 1.441, 8.817], [2.992, 6.63, 2.09], [1.533, 1.008, 5.584]], "O": [[2.856, 8.027, 8.203], [7.587, 5.629, 7.929], [1.659, 6.802, 6.205], [6.891, 6.528, 1.533], [5.17, 6.792, 9.62], [8.622, 3.757, 1.515], [6.682, 7.85, 7.528], [3.735, 3.194, 10.069], [9.643, 2.902, 9.213], [8.07, 2.926, 7.316], [0.332, 9.028, 1.263], [0.952, 4.855, 9.896], [10.21, 7.101, 8.856], [1.841, 2.051, 9.196], [6.042, 1.685, 5.343], [9.214, 5.515, 3.441], [4.201, 5.238, 1.495], [9.798, 6.346, 1.179], [5.326, 9.957, 3.21], [9.201, 8.12, 6.739], [6.138, 4.14, 9.668], [8.016, 8.144, 9.744], [8.171, 3.152, 4.619], [1.503, 7.133, 3.28], [8.243, 9.971, 1.558], [4.62, 3.567, 3.907], [3.438, 5.214, 8.761], [9.74, 0.132, 9.238], [2.172, 1.086, 1.792], [10.154, 1.745, 6.769], [7.517, 6.518, 5.254], [9.911, 1.655, 2.686], [4.683, 1.236, 0.892], [3.104, 8.806, 2.131], [9.747, 4.744, 6.114], [8.402, 0.506, 4.63], [2.903, 10.033, 9.926], [6.245, 4.428, 6.142], [1.741, 2.47, 4.066], [6.927, 1.636, 2.723], [1.086, 9.999, 4.187], [4.745, 10.166, 7.368], [1.682, 10.188, 7.372], [3.365, 8.418, 4.973], [6.629, 9.08, 5.221], [4.619, 6.547, 6.593], [3.319, 2.024, 6.027], [6.744, 4.607, 3.289], [1.14, 3.409, 1.611], [1.321, 3.98, 7.498], [5.459, 2.517, 8.007], [2.617, 4.852, 5.161], [5.763, 9.203, 0.77], [6.933, 1.547, 10.12], [7.572, 0.426, 7.266], [1.982, 7.158, 0.398], [4.376, 6.466, 3.785], [9.143, 8.179, 3.711]], "Si": [[0.598, 6.424, 10.179], [1.204, 2.129, 2.578]]}}, "run_times": ["melt and quench on the learned potential PET-MAD-S 1.6 (with VASP's single points, to correct its pressure), 6 runs (98 atoms): 4,483 to 6,555 s each on 4 vCPUs (AMD EPYC).", "r²SCAN+rVV10 relaxation in VASP, 6 runs (98 atoms): 171 to 435 s each on 16 vCPUs (AMD EPYC, Intel Xeon).", "r²SCAN response to a field in VASP, 4 runs (98 atoms): 378 to 953 s each on 16 vCPUs (AMD EPYC, Intel Xeon).", "r²SCAN+rVV10 force constants in VASP, 4 runs (98 atoms): 322 to 753 s each on 16 vCPUs (AMD EPYC, Intel Xeon).", "r²SCAN+rVV10 elastic constants in VASP, 5 runs (98 atoms): 548 to 1,049 s each on 16 vCPUs (AMD EPYC, Intel Xeon).", "HSE06 levels in VASP, 4 runs (98 atoms): 70 to 149 s each on 16 vCPUs (AMD EPYC, Intel Xeon).", "r²SCAN optical spectrum in VASP, 4 runs (98 atoms): 232 to 428 s each on 16 vCPUs (AMD EPYC, Intel Xeon).", "r²SCAN+rVV10 elastic constants in VASP, with no result: 816 s on 16 vCPUs (Intel Xeon)."]}